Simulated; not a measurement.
{"formula": "CsRb3O2", "space_group": "Pn-3m", "property": "orbital make-up of the electronic states", "method": {"name": "r²SCAN+rVV10, with Löwdin's projections of the states", "program": "our DFT code", "known_error": "In our tests on 61 crystals, our DFT code and VASP agreed within 0.05 eV on a centre and 1 point on a share nine times in ten, but another choice of orbitals often changes a share by 10 to 60% of itself, and typically moves a centre by 0.1 eV, or by 0.3 for an early metal's d and 0.7 for a metal's p."}, "notes": ["Our DFT code projects the states on free atoms' orbitals, made orthogonal by Löwdin's method, and our own script averages over energy, so counts and shares are approximate.", "A shell's centre is the mean energy of the middle 80% of its filled states, over all its element's atoms, and its marks are the means around their 10% and 90% points. Its count includes its share of the bonds, so a formally empty shell has one too.", "What a shell has below the lowest energy that is counted, as in the 2s bands of N, O and F, is left out, so its count can be short.", "Energies are from the valence-band top, and states are counted down to −12 eV, or −17 for Cs 5p and Rb 4p. A shell may have gaps between its marks, so its centre is a mean and needn't be a level. Weight in a distant band can pull a mark far out, and the centre too.", "The shares of the highest filled and the lowest empty state are means over any states that are degenerate with them. Those within 0.3 eV can differ, since a flatter band nearby can outweigh that state.", "The empty d shell of Cs isn't projected on, so the other atoms' shares take in part of that weight.", "These states are calculated without spin–orbit coupling, which would split Cs 5p and Rb 4p.", "The remaining notes are on the crystal's structure and ground state.", "The gap in r²SCAN+rVV10 is typically 20 to 30% too narrow, by our tests."], "caution": "Some of these results are doubtful; see the notes after them.", "values": {"filled_shells": {"Cs 5p": {"electrons_per_atom": 5.9, "centre_eV": -8.34, "lower_mark_eV": -9.1, "upper_mark_eV": -8.1}, "Rb 4p": {"electrons_per_atom": 6.0, "centre_eV": -11.38, "lower_mark_eV": -11.9, "upper_mark_eV": -10.8}, "O 2p": {"electrons_per_atom": 5.4, "centre_eV": -0.43, "lower_mark_eV": -0.8, "upper_mark_eV": -0.2}}, "shares_within_0.3_eV_of_the_valence_band_top_percent": {"O 2p": 91, "the rest": 9}, "shares_within_0.3_eV_of_the_conduction_band_bottom_percent": {"O 2p": 3, "the rest": 97}, "shares_of_the_highest_filled_state_percent": {"O 2p": 94, "the rest": 6}, "shares_of_the_lowest_empty_state_percent": {"the rest": 100}}, "structure": {"origin_choice": 2, "cell": {"a": 6.806}, "sites": [["Cs", "2a", 0.25, 0.25, 0.25], ["Rb", "6d", 0.25, 0.75, 0.75], ["O", "4b", 0, 0, 0]], "relaxed_in": "r²SCAN+rVV10", "starting_structure": "a calculated one from the Alexandria database"}, "ground_state": {"method": "r²SCAN+rVV10", "program": "our DFT code", "energy_above_hull_meV_per_atom": 25, "magnetic_order": "none"}, "notes_on_the_results": {"notes": ["The highest energy at which Cs 5p holds most of the states is −8.02 eV, and the next band begins 7.00 eV above that. The highest energy at which Rb 4p holds most of the states is −10.67 eV, and the next band begins 1.95 eV above that.", "The rest of the states lies in shells that aren't named, such as most elements' outer s, or in no orbital, as between the atoms. At the conduction-band bottom it is so large that the named shells are a poor description. Most metals' empty p shells aren't projected on, so their neighbours' counts and shares take in part of that weight."]}, "run_times": {"this_property": ["Our DFT code, r²SCAN+rVV10 single point with density of states (12 atoms, 4×4×4 k-mesh, 8×8×8 k-mesh for the density of states): 17 s on 16 vCPUs (Intel Xeon)."]}}